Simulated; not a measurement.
{"formula": "C10H12ClN3O", "space_group": "P-1", "property": "effective masses", "method": {"name": "r²SCAN+rVV10 without spin–orbit coupling or phonons, as the bare bands' conductivity masses, averaged over each edge's carriers at 300 K", "program": "The DFT code and BoltzTraP2 26.3.1"}, "notes": ["A carrier's mass is the harmonic mean over directions.", "The distance to the next band is the least at one k-point, among the states within 0.1 eV of the edge.", "Values are capped at 50 mₑ. A heavier mass is only rough, and the interpolation's noise can make it far too light.", "Coordinates of k are in the reciprocal axes of the conventional cell.", "The remaining notes are on the crystal's structure and ground state.", "In a crystal of molecules, the gap in r²SCAN+rVV10 was typically 35 to 45% narrower than by G₀W₀ in our tests."], "structure": {"cell": {"a": 6.986, "b": 7.813, "c": 10.041, "alpha": 89.04, "beta": 71.56, "gamma": 73.22}, "sites": [["C", "2i", 0.0184, 0.0013, 0.2525], ["C", "2i", 0.0269, 0.1222, 0.6511], ["C", "2i", 0.0701, 0.7996, 0.7373], ["C", "2i", 0.0778, 0.6968, 0.3066], ["C", "2i", 0.166, 0.9434, 0.1181], ["C", "2i", 0.177, 0.1028, 0.0435], ["C", "2i", 0.2218, 0.6395, 0.1713], ["C", "2i", 0.2684, 0.7626, 0.0745], ["C", "2i", 0.3142, 0.2548, 0.8385], ["C", "2i", 0.4701, 0.3579, 0.614], ["H", "2i", 0.0115, 0.3721, 0.0931], ["H", "2i", 0.0355, 0.7339, 0.6559], ["H", "2i", 0.0471, 0.5966, 0.38], ["H", "2i", 0.142, 0.0824, 0.5465], ["H", "2i", 0.241, 0.7566, 0.7194], ["H", "2i", 0.297, 0.4972, 0.1435], ["H", "2i", 0.3321, 0.4115, 0.5798], ["H", "2i", 0.3787, 0.7193, 0.9687], ["H", "2i", 0.398, 0.9782, 0.8567], ["H", "2i", 0.3943, 0.6985, 0.4792], ["H", "2i", 0.4972, 0.4655, 0.6665], ["H", "2i", 0.4846, 0.9153, 0.3303], ["O", "2i", 0.2131, 0.4064, 0.8952], ["N", "2i", 0.0423, 0.2454, 0.1248], ["N", "2i", 0.3039, 0.1007, 0.912], ["N", "2i", 0.4439, 0.2165, 0.706], ["Cl", "2i", 0.3932, 0.2123, 0.308]], "relaxed_in": "r²SCAN+rVV10", "starting_structure": "a measured one from the Crystallography Open Database"}, "values": {"electron_mass_mₑ": 6.6, "electron_masses_by_direction_mₑ": {"at 8° from c": 3.9, "at 13° from b": 6.7, "at 11° from the normal to the bc plane": 22}, "electron_density_of_states_mass_mₑ": 6.5, "effective_density_of_conduction_states_at_300_K_per_cm3": 4.1e+20, "conduction_bottom_at": "zone-boundary point k = (0.5, 0, 0)", "distance_to_the_next_conduction_band_eV": 0.31, "hole_mass_mₑ": 12, "hole_masses_by_direction_mₑ": {"at 15° from b": 7.3, "at 16° from [1−1−1]": 9.7, "at 27° from [101]": "over 50"}, "hole_density_of_states_mass_mₑ": 11, "effective_density_of_valence_states_at_300_K_per_cm3": 9.6e+20, "valence_top_at": "zone-boundary point k = (0.5, 0, 0.5)", "distance_to_the_next_valence_band_eV": 0.0}, "ground_state": {"method": "r²SCAN+rVV10", "program": "dft", "energy_above_hull_meV_per_atom": 151, "magnetic_order": "none"}, "notes_on_the_results": {"notes": ["Holes, whose edge lies at the zone-boundary point k = (0.5, 0, 0.5): 7.28 mₑ at 15° from b, 9.66 at 16° from [1−1−1] and 71 at 27° from [101], with a harmonic mean of 11.8. Their density-of-states mass, with all bands and valleys, is 11.4 mₑ. At the edge's own wavevector, the next band lies 0.15 eV lower. Among the states within 0.1 eV of the edge, that vertical distance falls to zero."], "on_the_method": {"known_error": "We have no test on crystals of molecules or on bands as narrow as its electrons' and holes', whose masses depend strongly on the functional, and whose real carriers often hop as small polarons."}}, "run_times": {"this_property": ["r²SCAN+rVV10 single point with band energies, 6 runs (54 atoms, 18 k-points): from 8 s (bands at 1 k-point) to 48 s (bands at 320 k-points) on 16 vCPUs (AMD EPYC), summing to 2.5 min.", "BoltzTraP2, band interpolation and Boltzmann transport (54 atoms, 10 bands, 364 irreducible k-points): 6 s on 4 vCPUs (AMD EPYC).", "Together these used 40 vCPU-minutes."]}}